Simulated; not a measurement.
{"formula": "Cu2Al2SeS3", "space_group": "C2", "property": "point defect", "of": {"defect": "N on Se's site"}, "method": {"name": "HSE06 supercell at one k-point, with the atoms held where r²SCAN left them after a search in PBEsol, and corrected for its size", "program": "VASP 6.6.1, with our DFT code for the band gap and the permittivities, and pydefect 0.10.1 for the correction", "known_error": "Only two deep acceptors' levels were checked, which were 0.06 and 0.13 eV deeper than measured; it binds localised holes less deeply than our study in r²SCAN, by up to 2 eV in the widest gaps."}, "notes": ["Charges from +1 to −1 were calculated, in a supercell of 48 atoms whose images lie 10.0 Å apart. There, at one mean-value k-point, away from Γ, VASP relaxed six defect structures with PBEsol, and then, with r²SCAN, the best at each charge that the defect held. A relaxation stops, often at its first step in the second functional, once it is predicted to gain under 4 meV more in the first or 8 meV in the second, and that gain is counted. One that runs out of steps may have up to 50 meV left. The size correction (after Kumagai and Oba) uses a static permittivity of 8.1 to 8.4 by axis.", "Only the nearest neighbours are listed, so longer bonds may be left out.", "The remaining notes are on the crystal's structure and ground state.", "r²SCAN puts Cu's and Ag's filled d levels too high, so such a compound's gap is typically 0.6 to 1.1 eV too narrow, and can close."], "caution": "Some of these results are doubtful; see the notes after them.", "structure": {"cell": {"a": 11.871, "b": 5.365, "c": 5.369, "beta": 116.57}, "sites": [["Cu", "4c", 0.1321, 0, 0.8676], ["Al", "4c", 0.1274, 0.5205, 0.3839], ["Se", "2a", 0, 0.2625, 0], ["S", "2b", 0, 0.7578, 0.5], ["S", "4c", 0.2501, 0.2652, 0.7413]], "relaxed_in": "r²SCAN", "starting_structure": "a calculated one from the Open Quantum Materials Database"}, "values": {"host_band_gap_eV": 2.85, "stable_charges": [0, -1], "further_charges_may_be_stable": true, "transition_levels": [{"charges": "0/-1", "above_valence_band_eV": 0.51, "below_conduction_band_eV": 2.34}]}, "ground_state": {"method": "r²SCAN", "program": "our DFT code", "energy_above_hull_meV_per_atom": 5, "magnetic_order": "none"}, "notes_on_the_results": {"notes": ["VASP then ran HSE06 on two of the defect's structures and on the perfect cell, with the atoms held. Those are the states that were stable in r²SCAN or might become so, and the hybrid hasn't tested any other charge. The valence-band top is the perfect cell's highest level, moved by r²SCAN's step from its k-point to the true top, and the gap of 2.8 eV is HSE06's by our DFT code.", "As the Fermi level rises through the gap, the defect's charge goes from 0 to −1. (0/−1) lies 0.51 eV above the valence-band top and 2.34 eV below the conduction-band bottom. No positive state was found to be stable in the gap (but no starting structure put a second hole into the first one's distortion).", "Counting from the valence-band top, the study from r²SCAN's energies, in the same gap, has (0/−1) at 0.68 eV. That study's energy at a charge of 0 isn't plain r²SCAN's, whose self-interaction tends to spread a carrier. The trapped hole's energy is taken from its orbital, as calculated in the same structure without that carrier.", "At a charge of −1, it has 2 Al at 1.82 Å and 2 Cu at 2.00 Å, where Se had 2 Al at 2.38 Å and 2 Cu at 2.44 Å, and lies 0.3 Å off the site. At a charge of 0, with one unpaired electron and 80% of the atoms' spin on two Cu and one N, it has 2 Al at 1.86 Å and 2 Cu at 1.98 Å, where Se had 2 Al at 2.38 Å and 2 Cu at 2.44 Å, and lies 0.3 Å off the site.", "With self-interaction taken out, the study in r²SCAN traps a hole 0.68 eV from the valence-band top, at a charge of 0. Methods can differ by half an eV or more on such a carrier, even on one structure.", "HSE06 often makes so wide a gap too narrow, by a few tenths of an eV or, in the widest, by over 2 eV, so levels may lie further from one edge or both than is given, and one just inside the true gap may be missed."]}, "run_times": {"this_property": ["Our DFT code, r²SCAN single point (8 atoms, 60 k-points): 7 s on 4 vCPUs (AMD EPYC).", "Our DFT code, HSE06 single point with band energies (8 atoms, 60 k-points, bands at 2 k-points): 55 s on 16 vCPUs (AMD EPYC).", "Our DFT code, r²SCAN single point with band energies (8 atoms, 128 k-points, bands at 4 k-points): 12 s on 4 vCPUs (AMD EPYC).", "Our DFT code, r²SCAN DFPT Γ-point phonons, permittivity and Born charges with their ground state (8 atoms, 96 k-points, further k-points of its own for the field's response): 36 s on 16 vCPUs (AMD EPYC).", "pydefect, finite-size charge corrections, 11 runs: 2 to 4 s each on 4 vCPUs, summing to 26 s.", "Its runs, timed or not, include those on the perfect crystal, and the semilocal search for the defect's structures."]}}